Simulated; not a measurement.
{"formula": "K2Hg3Sn2S8", "space_group": "Aea2", "property": "an insulator's optical gap, which is its quasiparticle gap less the exciton's binding", "method": {"name": "G₀W₀ with the Bethe–Salpeter equation, starting from the crystal as relaxed in r²SCAN+rVV10", "program": "dft", "as_run": ["Optical gap by G₀W₀ and the Bethe–Salpeter equation, in the DFT code, from r²SCAN's states on its structure from r²SCAN+rVV10. Spin–orbit coupling, phonons and the ions' screening are left out."], "by_quantity": ["optical gap: G₀W₀ and the Bethe–Salpeter equation, for the lowest exciton, which may be dark or indirect; estimated for the indirect exciton, with the direct one at 2.94 eV"], "in_general": "The lowest singlet exciton's binding energy is taken off G₀W₀'s gap from r²SCAN, which copper can make 1 eV too low. Spin–orbit coupling, phonons and the ions' screening are left out. The result missed 45 measured optical gaps above 3 eV by 0.4 eV on average, against HSE06's 0.8. It was 0.3 eV too high in d⁰ and f⁰ oxides under 5 eV, probably partly because our basis is incomplete, and averaged 0.3 too low above 5 eV. The DFT code calculates the quasiparticle levels and solves the equation. Our own scripts extrapolate both in k-points and basis, subtract the binding from the gap, and use the Wannier–Mott formula for an exciton that is too wide.", "caveats": ["No parameter was fitted to measurement, but r²SCAN is G₀W₀'s usual start here because it came nearest to measured gaps in tests, which may have included this crystal."]}, "notes": ["Optical gap by G₀W₀ and the Bethe–Salpeter equation, in the DFT code, from r²SCAN's states on its structure from r²SCAN+rVV10. Spin–orbit coupling, phonons and the ions' screening are left out."], "structure": {"cell": {"a": 19.596, "b": 9.959, "c": 8.32}, "sites": [["K", "8b", 0.1203, 0.213, 0], ["Hg", "4a", 0, 0, 0.3497], ["Hg", "8b", 0.2448, 0.4648, 0.1837], ["Sn", "8b", 0.1315, 0.2188, 0.5017], ["S", "8b", 0.0275, 0.2308, 0.3432], ["S", "8b", 0.124, 0.0163, 0.6608], ["S", "8b", 0.1331, 0.4212, 0.6614], ["S", "8b", 0.2308, 0.2158, 0.343]], "relaxed_in": "r²SCAN+rVV10", "starting_structure": "a measured one from the Crystallography Open Database"}, "values": {"optical_gap_by_G₀W₀_and_the_Bethe–Salpeter_equation_in_eV": "2.23 (estimated for the indirect exciton, with the direct one at 2.94 eV)", "energy_of_the_lowest_direct_exciton_by_G₀W₀_and_the_Bethe–Salpeter_equation_in_eV": 2.94, "excess_of_the_least_direct_gap_over_the_band_gap_by_G₀W₀_before_the_exciton_in_eV": 0.72, "binding_energy_of_the_exciton_that_the_optical_gap_counts_in_eV": 0.28, "band_gap_by_G₀W₀_before_the_exciton_in_eV": 2.51, "is_found_to_have_a_dark_or_weak_lowest_exciton_with_no_bright_line_within_0.4_eV_(counted_as_no_if_its_brightness_isn't_calculated)": false}, "notes_on_the_results": {"notes": ["Band gap by G₀W₀: 2.51 eV, indirect, from the zone-boundary point k = (0, 1, 0) to Γ. The least direct gap is 3.22 eV, at Γ. Here k is in the reciprocal axes of the conventional cell.", "On r²SCAN's bands, all moved by one shift, the equation binds the lowest singlet exciton by 0.29 eV below the least direct gap, with an electronic permittivity of 4.67 in the random-phase approximation, after numerical corrections to the 0.28 and 0.28 eV that meshes of 64 and 128 k-points give. G₀W₀'s own levels, by a run on a coarse mesh, hardly change that.", "The lowest singlet is dark, with an oscillator strength of only about 0.002 per nm³. It sets the optical gap all the same, since it can still absorb a little, by itself or with a phonon. The first bright line lies about 75 meV above it.", "Optical gap: 2.23 eV, with a numerical error of about 0.07 eV. That is an estimate of the indirect exciton's energy. Only the direct exciton is calculated, which lies at 2.94 eV, and the indirect one is taken to be bound as strongly. Light makes an indirect exciton only with a phonon, so absorption begins weakly.", "Spin–orbit coupling changes r²SCAN's gap by under 0.02 eV, which isn't included."], "on_the_method": {"caveats": ["Optical gap: 2.23 eV, with a numerical error of about 0.07 eV. That is an estimate of the indirect exciton's energy."], "uncertainty_of_the_calculation": {"optical gap": "0.07 eV"}}}, "run_times": {"this_calculation": ["G₀W₀@r²SCAN quasiparticle energies with their ground state, 3 runs (30 atoms): from 38 s (2 k-points, 2,154 bands, 105 eV screening cutoff) to 97 s (4 k-points, 1,998 bands, 100 eV screening cutoff) on 16 vCPUs, summing to 3.1 min.", "G₀W₀@r²SCAN quasiparticle energies with their ground state, 3 runs (30 atoms): from 2.2 min (2 k-points, 4,077 bands, 165 eV screening cutoff) to 15 min (2 k-points, 7,899 bands, 260 eV screening cutoff) on 60 vCPUs, summing to 20 min.", "r²SCAN+rVV10 single point with band energies (30 atoms, 16 k-points, bands at 3 k-points): 60 s on 16 vCPUs (Intel Xeon).", "r²SCAN single point (30 atoms, 16 k-points): 30 s on 4 vCPUs (AMD EPYC).", "r²SCAN single point (30 atoms, 50 k-points): 20 s on 16 vCPUs (AMD EPYC).", "r²SCAN single point with band energies, 4 runs (30 atoms): from 35 s (16 k-points, bands at 8 k-points) to 3.7 min (50 k-points, bands at 53 k-points) on 16 vCPUs, summing to 6.2 min.", "r²SCAN DFPT permittivity and Born charges with their ground state (30 atoms, 32 k-points, 128-point k-mesh for the field's response in a reduced basis): 14 min on 16 vCPUs (Intel Xeon).", "BSE@r²SCAN singlet and triplet excitons with their ground state and RPA screening, 3 runs (30 atoms, 23 valence and 12 conduction bands, 652 empty bands in the screening, 50 eV screening cutoff): from 3.7 min (9 k-points) to 14 min (16 k-points) on 16 vCPUs, summing to 22 min.", "BSE@r²SCAN singlet and triplet excitons with their ground state and RPA screening, 2 runs (30 atoms, 23 valence and 12 conduction bands, 652 empty bands in the screening, 50 eV screening cutoff): 49 min (64 k-points) and 1.9 h (128 k-points) on 60 vCPUs (AMD EPYC).", "BSE@r²SCAN singlet and triplet excitons with their ground state and RPA screening (30 atoms, 9 k-points, 75 valence and 47 conduction bands, 2,127 empty bands in the screening, 110 eV screening cutoff): 11 min on 32 vCPUs (AMD EPYC).", "BSE@G₀W₀@r²SCAN singlet exciton with its quasiparticle energies and ground state (30 atoms, 9 k-points, 23 valence and 12 conduction bands, 1,844 empty bands in the screening, 100 eV screening cutoff): 32 min on 16 vCPUs (AMD EPYC).", "r²SCAN+SOC single point with band energies (30 atoms, 16 k-points, with a search for the band edges over many further k-points): 1.8 min on 16 vCPUs (Intel Xeon).", "Together these used 211 vCPU-hours."]}}